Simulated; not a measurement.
{"formula": "Ca6Zn5Ga", "space_group": "Cmmm", "property": "plasma frequency and Fermi velocity", "method": {"name": "r²SCAN", "program": "The DFT code and BoltzTraP2 26.3.1", "known_error": "In our tests on 28 metals, its plasma frequencies missed the measured ones by 13% in the median and were mostly too high, most of all in the magnets Fe and FeSn, at 1.7 and 2.6 times the measured."}, "notes": ["BoltzTraP2 interpolated the bands from 5850 irreducible k-points. The sums over the Fermi surface are at 300 K, without spin–orbit coupling. The plasma frequency is Drude's, unscreened. All electrons are taken to have one mean free path λ, which isn't calculated. Correlations that make electrons heavier are left out."], "values": {"plasma_frequency_eV": 4.92, "rms_fermi_velocity_1e5_m_per_s": 6.18, "resistivity_times_mean_free_path_1e-16_ohm_m2": 13.7, "lowest_plasma_frequency_eV": 4.76, "highest_plasma_frequency_eV": 5.1, "resistivity_times_mean_free_path_along_best_axis_1e-16_ohm_m2": 12.5, "resistivity_times_mean_free_path_along_worst_axis_1e-16_ohm_m2": 14.5}, "structure": {"cell": {"a": 5.146, "b": 15.47, "c": 7.348}, "sites": [["Ca", "4k", 0, 0, 0.2498], ["Ca", "8n", 0, 0.3337, 0.2497], ["Zn", "2b", 0.5, 0, 0], ["Zn", "4i", 0, 0.1673, 0], ["Zn", "4j", 0, 0.1653, 0.5], ["Ga", "2c", 0.5, 0, 0.5]], "relaxed_in": "r²SCAN", "starting_structure": "a calculated one from the Alexandria database"}, "ground_state": {"method": "r²SCAN", "program": "dft", "energy_above_hull_meV_per_atom": 32, "magnetic_order": "none"}, "notes_on_the_results": {"notes": ["The plasma frequency is 5.10 eV along c, 4.90 along b and 4.76 along a, with a root mean square of 4.92. On their own k-mesh, these sums have 0.59 states per eV and atom at the Fermi level.", "The resistivity times λ is 12.5 × 10⁻¹⁶ Ω m² along c, 14.3 along b and 14.5 along a, with a harmonic mean of 13.7."]}, "run_times": {"this_property": ["r²SCAN single point with band energies, 13 runs (12 atoms, 160 k-points): from 12 s (bands at 60 k-points) to 83 s (bands at 1,950 k-points) on 16 vCPUs (AMD EPYC), summing to 8.3 min.", "BoltzTraP2, band interpolation and Boltzmann transport, 5 runs (12 atoms): from 9 s (8 bands, 60 irreducible k-points) to 38 s (9 bands, 2,169 irreducible k-points) on 4 vCPUs (AMD EPYC), summing to 84 s.", "BoltzTraP2, band interpolation and Boltzmann transport (12 atoms, 9 bands, 5,850 irreducible k-points): 2.1 min on 32 vCPUs (AMD EPYC).", "Together these used 3.4 vCPU-hours."]}}